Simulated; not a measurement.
{"formula": "ZrBr2Cl6", "space_group": "C2/c", "property": "relaxed structure and formation energy", "method": {"name": "r²SCAN+rVV10", "program": "dft", "known_error": "On crystals of molecules or chains in our tests, it missed measured formation enthalpies by 0.07 eV per atom and volumes by 3% on average. Its competing phases and elements may have used any of our builds. Put on one zero, their energies agreed within 0.13 meV per atom in nine of ten, but about one magnetic run in fifty ended in another state."}, "notes": ["The hull is built from a list of measured and predicted phases of these elements, in the same method. Most of those were relaxed by a learned potential and then loosely by DFT, which in a few left the potential's cell as it was.", "In our tests the cohesive energies of 22 transition metals missed by 0.4 eV per atom on average, and a compound carries its elements' errors in proportion.", "A label such as Cl1 counts that element's sites, in the structure's order.", "The formation energy is relative to ω-Zr (lower in r²SCAN+rVV10 than its usual form), solid Br₂ and Cl₂ molecules.", "Our list of phases has no other structure of this formula, so none was compared.", "The gap of a halide in r²SCAN+rVV10 is typically 25 to 35% too narrow, by our tests."], "structure": {"cell": {"a": 14.327, "b": 11.946, "c": 6.844, "beta": 115.12}, "sites": [["Zr", "4e", 0, 0.0922, 0.25], ["Br", "8f", 0.1338, 0.4996, 0.5007], ["Cl", "8f", 0.0989, 0.0716, 0.6572], ["Cl", "8f", 0.1239, 0.2181, 0.2496], ["Cl", "8f", 0.1338, 0.3611, 0.7555]], "relaxed_in": "r²SCAN+rVV10", "before_relaxation": {"source": "a calculated one from the Alexandria database", "space_group": "C2/c", "cell": {"a": 15.975, "b": 13.024, "c": 7.124, "beta": 108.85}, "sites": [["Zr", "4e", 0, 0.0815, 0.25], ["Br", "8f", 0.1397, 0.4999, 0.5006], ["Cl", "8f", 0.0822, 0.0687, 0.6275], ["Cl", "8f", 0.1105, 0.1971, 0.2375], ["Cl", "8f", 0.1397, 0.3768, 0.751]]}}, "values": {"formation_energy_eV_per_atom": -1.222, "energy_above_hull_meV_per_atom": 38, "cohesive_energy_eV_per_atom": 3.09, "band_gap_eV": 2.42, "gap_is_direct": false, "least_direct_gap_eV": 2.53, "density_g_per_cm3": 2.9, "volume_Å3_per_atom": 29.46, "magnetic_order": "none", "dimensions_of_bonding": 1, "is_polar": false, "nearest_neighbours_Å": {"Zr–Cl": 2.33, "Br–Cl": 2.36}, "neighbours": {"Zr": "6 Cl (2 at 2.33, 2 at 2.55 and 2 at 2.65 Å) [ZrCl₆ octahedron, uneven bonds, angles 77 to 99°]", "Br": "2 Cl at 2.36 and 2.40 Å (179° apart)", "Cl1": "2 Zr at 2.55 and 2.65 Å (103° apart)", "Cl2": "1 Zr at 2.33 Å", "Cl3": "2 Br at 2.36 and 2.40 Å (92° apart)"}, "lowest_mixture_of_other_formulas": [{"formula": "ZrCl4", "space_group": "P2/c", "share_of_atoms": 0.556, "formation_energy_eV_per_atom": -2.161, "structure_is_from": "the Materials Project"}, {"formula": "BrCl", "space_group": "Cmcm", "share_of_atoms": 0.444, "formation_energy_eV_per_atom": -0.132, "structure_is_from": "the Materials Project"}], "energy_above_that_mixture_meV_per_atom": 38}, "notes_on_the_results": {"notes": ["DFT reaches this structure both by itself and after a learned potential has taken the relaxation's first steps. No distortion of lower symmetry was looked for, except any that an order of spins or orbitals brings, so the crystal may be unstable against one.", "Through its 6 Cl, Zr shares edges with 2 Zr. That count leaves out Br.", "The strongest bonds, judged by their lengths, form chains, and the shortest contact between those is Cl–Cl at 3.52 Å.", "No moments survive from a start with parallel spins.", "The band gap is indirect, from Γ to a point near k = (0.56, 0, −0.51). The least direct gap lies at Γ. Here k is in the reciprocal axes of the conventional cell."]}, "run_times": {"relaxation_and_ground_state": ["The learned potential PET-MAD, first guess at the structure, which DFT may not use (18 atoms): 14 s on 4 vCPUs (AMD EPYC).", "r²SCAN+rVV10 single point, 2 runs (18 atoms, 18 k-points, spin-polarised): 11 to 13 s each on 16 vCPUs (Intel Xeon).", "r²SCAN+rVV10 relaxation, 4 runs (18 atoms): from 7 s (12 k-points, 6 steps) to 15 s (90 k-points, 2 steps) on 16 vCPUs, summing to 46 s.", "r²SCAN+rVV10 single point with band energies, 3 runs (18 atoms, 24 k-points): from 8 s (bands at 51 k-points) to 14 s (bands at 15 k-points) on 16 vCPUs (Intel Xeon), summing to 36 s.", "Together these used 29 vCPU-minutes."]}}